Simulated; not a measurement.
{"formula": "AgCuAl2Te4", "space_group": "I-4", "property": "point defect", "of": {"defect": "Cu vacancy"}, "method": {"name": "DD-RSH-CAM supercell at one k-point, with the atoms held where r²SCAN+rVV10 left them after a search in PBEsol, and corrected for its size", "program": "VASP 6.6.1, with our DFT code for the band gap and the permittivities, and pydefect 0.10.1 for the correction", "known_error": "This sort of defect wasn't checked systematically, but donors' levels deeper than 0.1 eV were 0.4 eV from measured ones on average, and anion vacancies' 0.2 eV."}, "notes": ["Charges from +1 to −1 were calculated, in a supercell of 48 atoms whose images lie 11.5 Å apart. There, at one mean-value k-point, away from Γ, VASP relaxed six defect structures with PBEsol, and then, with r²SCAN+rVV10, the best at each charge that the defect held. A relaxation stops, often at its first step in the second functional, once it is predicted to gain under 4 meV more in the first or 8 meV in the second, and that gain is counted. One that runs out of steps may have up to 50 meV left. The size correction (after Kumagai and Oba) uses a static permittivity of 9.7 to 9.9 by axis.", "A shallow level's depth isn't the hybrid's own, since the model takes its mass and permittivity from the study in r²SCAN.", "The remaining notes are on the crystal's structure and ground state.", "r²SCAN+rVV10 puts Cu's and Ag's filled d levels too high, so such a compound's gap is typically 0.6 to 1.1 eV too narrow, and can close.", "With spin–orbit coupling a gap in r²SCAN+rVV10 is usually too narrow, so it needn't be nearer the real one than the gap without."], "caution": "Some of these results are doubtful; see the notes after them.", "structure": {"cell": {"a": 6.16, "c": 12.05}, "sites": [["Ag", "2a", 0, 0, 0], ["Cu", "2c", 0, 0.5, 0.25], ["Al", "2b", 0, 0, 0.5], ["Al", "2d", 0, 0.5, 0.75], ["Te", "8g", 0.2372, 0.2445, 0.3692]], "relaxed_in": "r²SCAN+rVV10", "starting_structure": "a calculated one from the Open Quantum Materials Database"}, "values": {"host_band_gap_eV": 2.55, "stable_charges": [0, -1], "transition_levels": [{"charges": "0/-1", "above_valence_band_eV": 0.08, "below_conduction_band_eV": 2.47, "kind": "shallow acceptor"}]}, "ground_state": {"method": "r²SCAN+rVV10", "program": "our DFT code", "energy_above_hull_meV_per_atom": 7, "magnetic_order": "none"}, "notes_on_the_results": {"notes": ["VASP then ran DD-RSH-CAM on two of the defect's structures and on the perfect cell, with the atoms held. Those are the states that were stable in r²SCAN or might become so, and the hybrid hasn't tested any other charge. The valence-band top is the perfect cell's highest level, moved by r²SCAN's step from its k-point to the true top, and the gap of 2.5 eV is DD-RSH-CAM's by our DFT code. These values leave out spin–orbit coupling, which narrows the ground state's gap by 0.14 eV. DD-RSH-CAM's share of exact exchange falls from 100% at short range to 12% at long range, which is the inverse of the crystal's electronic permittivity, and is half way between at 0.4 Å. In our tests DD-RSH-CAM gives Cu₂O its measured gap, but makes those of CuCl, CuBr and CuI 0.5 to 0.8 eV too wide.", "As the Fermi level rises through the gap, the defect's charge goes from 0 to −1. (0/−1) is shallow: no deeper state of its hole was found, and a hydrogen-like model with a calculated band mass of 0.55 free-electron masses binds it by roughly 0.078 eV. No positive state was found to be stable in the gap.", "Counting from the valence-band top, the study from r²SCAN+rVV10's energies, in HSE06's gap of 2.1 eV, has (0/−1) shallow, about 0.078 eV from the valence-band top by a hydrogen-like model.", "At a charge of −1, its 4 nearest Te (at first 2.58 Å away) move about 0.1 Å inwards.", "In DD-RSH-CAM some of the charge is in a band at a charge of 0, so that state is left out.", "These further numbers aren't settled. A state at a charge of 0 isn't counted, since some of the charge is in a band. If it is counted, then by DD-RSH-CAM's own states, at 0 and −1, (0/−1) lies 0.15 eV above the valence-band top. The energy of so spread a hole depends on the cell. At its one k-point, the perfect crystal's highest filled level lies 0.19 eV below the valence-band top, and the hole gains up to 0.20 eV by exchange with itself."]}, "run_times": {"this_property": ["Our DFT code, r²SCAN DFPT permittivity and Born charges with their ground state (8 atoms, 75 k-points, 6×6×6 k-mesh for the density and further k-points of its own for the field's response): 44 s on 16 vCPUs (AMD EPYC).", "Our DFT code, RPA@r²SCAN dielectric matrix at one q-point with its ground state (8 atoms, 4 k-points, 954 empty bands, 150 eV screening cutoff): 47 s on 16 vCPUs (Intel Xeon).", "Our DFT code, DD-RSH-CAM single point (8 atoms, 4×4×4 k-mesh): 53 s on 16 vCPUs (AMD EPYC).", "Our DFT code, DD-RSH-CAM's screened stand-in single point with band energies (8 atoms, 4×4×4 k-mesh, bands at 2 k-points): 78 s on 16 vCPUs (AMD EPYC).", "Our DFT code, r²SCAN single point, 2 runs (8 atoms): 10 s (36 k-points) and 19 s (200 k-points) on 4 vCPUs (AMD EPYC).", "Our DFT code, r²SCAN single point with band energies, 3 runs (8 atoms): from 14 s (36 k-points, bands at 18 k-points) to 20 s (36 k-points, bands at 62 k-points) on 4 vCPUs (AMD EPYC), summing to 48 s.", "Our DFT code, HSE06 single point with band energies (8 atoms, 4×4×4 k-mesh, bands at 2 k-points): 80 s on 16 vCPUs (AMD EPYC).", "Our DFT code, r²SCAN DFPT Γ-point phonons, permittivity and Born charges with their ground state (8 atoms, 75 k-points, 6×6×6 k-mesh for the density and further k-points of its own for the field's response): 62 s on 16 vCPUs (AMD EPYC).", "pydefect, finite-size charge corrections, 6 runs: 2 s each on 4 vCPUs (AMD EPYC), summing to 12 s.", "Its runs, timed or not, include those on the perfect crystal, and the semilocal search for the defect's structures."]}}